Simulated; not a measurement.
{"formula": "AgIn2SbTe2", "space_group": "I-4m2", "property": "electronic permittivity and Born charges", "method": {"name": "HSE06 perturbation theory, with the ions held, on the structure from r²SCAN+rVV10", "program": "dft", "known_error": "In our tests of HSE06 on 19 crystals without moments, the electronic permittivity was typically 2% from the measured one, and at worst 35% too low."}, "notes": ["The indices and the reflectance, at normal incidence, hold well below the gap and above the vibrations, and the polarisability is by Clausius and Mossotti's relation. A single permittivity is a mean over directions, and the single index and the reflectance follow from the mean electronic permittivity. The principal indices are listed lowest first, and the birefringence is their spread.", "Tensors have x along a and y in the plane of a and b, and a Born tensor is that of the atom at its site's listed position, with a row for each direction of the field.", "The structure's stability wasn't tested in HSE06.", "The remaining notes are on the crystal's structure and ground state.", "r²SCAN+rVV10 puts Cu's and Ag's filled d levels too high, so such a compound's gap is typically 0.6 to 1.1 eV too narrow, and can close.", "With spin–orbit coupling a gap in r²SCAN+rVV10 is usually too narrow, so it needn't be nearer the real one than the gap without."], "caution": "Some of these results are doubtful; see the notes after them.", "values": {"electronic_permittivity": 10.4, "refractive_index": 3.23, "principal_refractive_indices": [3.203, 3.243, 3.243], "birefringence": 0.041, "reflectance_below_the_gap": 0.278, "electronic_polarisability_Å3_per_formula_unit": 36.8, "electronic_permittivity_tensor": [[10.5, 0, 0], [0, 10.5, 0], [0, 0, 10.3]], "born_charges_e": [{"site": "Ag", "mean": 1.25, "tensor": [[1.18, 0, 0], [0, 1.18, 0], [0, 0, 1.41]]}, {"site": "In", "mean": 2.51, "tensor": [[2.67, 0, 0], [0, 2.63, 0], [0, 0, 2.21]]}, {"site": "Sb", "mean": -2.01, "tensor": [[-2.08, 0, 0], [0, -2.08, 0], [0, 0, -1.87]]}, {"site": "Te", "mean": -2.13, "tensor": [[-1.51, 0, 0], [0, -2.89, 0], [0, 0, -1.98]]}]}, "structure": {"cell": {"a": 4.563, "c": 19.538}, "sites": [["Ag", "2a", 0, 0, 0], ["In", "4e", 0, 0, 0.3338], ["Sb", "2c", 0, 0.5, 0.25], ["Te", "4f", 0, 0.5, 0.5804]], "relaxed_in": "r²SCAN+rVV10", "starting_structure": "a calculated one, made by putting other elements into a structure from the Materials Project or the Crystallography Open Database and relaxing it with the learned potential PET-OMat"}, "ground_state": {"method": "r²SCAN+rVV10", "program": "dft", "energy_above_hull_meV_per_atom": 17, "magnetic_order": "none"}, "notes_on_the_results": {"notes": ["Where the gap without exact exchange is narrow or closed, as it is here, HSE06's electronic permittivity can be far off.", "Spin–orbit coupling closes the gap in r²SCAN+rVV10, so these values, which leave it out, may be far off."]}, "run_times": {"this_property": ["HSE06 single point (6 atoms, 75 k-points): 29 s on 16 vCPUs (AMD EPYC).", "HSE06 DFPT permittivity and Born charges with their ground state (6 atoms, 75 k-points, 1,536-point non-uniform k-mesh for the field's response in a reduced basis, 3×3×3 k-mesh for the exact exchange in that response): 28 min on 32 vCPUs (Intel Xeon).", "Together these used 15 vCPU-hours."]}}